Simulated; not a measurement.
{"formula": "Mg3Ti2O7", "space_group": "Cmc2_1", "property": "piezoelectric response", "method": {"name": "r²SCAN, from the Berry phases and stresses of strained cells, the Born charges and the vibrations at Γ, at 0 K", "program": "dft", "known_error": "In our tests of r²SCAN on three crystals like wurtzite, d₃₃ was 2 to 20% from the measured one, and a soft crystal's coefficients, or those whose electrons' and atoms' parts largely cancel, can be much further off."}, "notes": ["The coefficients are the independent ones of one domain, in Voigt's notation, with x along a and y in the plane of a and b. e is for a held strain, and d for a free crystal. Both change sign in the inverted crystal.", "The remaining notes are on the crystal's structure and ground state.", "In a wide-gap oxide of Ti, V, Nb, Ta, Mo or W, the gap in r²SCAN is typically 0 to 15% below the measured edge of absorption, by our tests."], "values": {"largest_longitudinal_e_C_per_m2": 3.81, "largest_longitudinal_d_pC_per_N": 24.6, "largest_shear_d_pC_per_N": 55.6, "size_of_hydrostatic_d_pC_per_N": 7.9, "largest_longitudinal_g_mV_m_per_N": 46.5, "largest_thickness_coupling_k2_percent": 11.9, "largest_shear_thickness_coupling_k2_percent": 28.5, "largest_clamped_film_e31f_C_per_m2": 3.77, "largest_harvesting_figure_GPa": 27.3, "e_C_per_m2": {"e15": 0.95, "e24": 3.36, "e31": 0.08, "e32": 1.63, "e33": 2.41}, "d_pC_per_N": {"d15": 11.5, "d24": 55.6, "d31": -3.8, "d32": 4.3, "d33": 7.4}, "elastic_constants_GPa": {"C11": 311, "C12": 91.4, "C13": 116, "C22": 287, "C23": 101, "C33": 327, "C44": 60.4, "C55": 82.9, "C66": 107}}, "structure": {"cell": {"a": 17.729, "b": 5.131, "c": 5.316}, "sites": [["Mg", "4a", 0, 0.2411, 0], ["Mg", "8b", 0.1945, 0.2566, 0.1171], ["Ti", "8b", 0.1061, 0.2579, 0.5587], ["O", "4a", 0, 0.1358, 0.6073], ["O", "8b", 0.0798, 0.422, 0.2179], ["O", "8b", 0.1324, 0.0626, 0.8476], ["O", "8b", 0.2062, 0.3721, 0.4913]], "relaxed_in": "r²SCAN", "starting_structure": "a calculated one from the Alexandria database"}, "ground_state": {"method": "r²SCAN", "program": "dft", "energy_above_hull_meV_per_atom": 72, "magnetic_order": "none"}, "notes_on_the_results": {"notes": ["The longitudinal e is largest in size along (x, y, z) = (0.00, 0.73, 0.69), at +3.81 C/m². Of that, −0.11 comes from the electrons with the atoms held, and +3.92 from the atoms' shifts, to which the vibration at 170 cm⁻¹ (64% Ti and 30% O, by kinetic energy) gives +2.21.", "A plate's most nearly longitudinal thickness vibration has a coupling k² of up to 11.9%, with the plate's normal along (x, y, z) = (0.00, 0.73, 0.69). Along it, the static permittivity with the cell held is 46.3, and the stiffness against stretching is 264 GPa. A shear thickness vibration's k² is up to 28.5%, with the normal along b. Its motion is along (x, y, z) = (0.00, 0.00, 1.00), with an e of 3.36 C/m² in size and a stiffness at zero field of 60.4 GPa. The static permittivity along that normal is 53.0.", "In a film that its substrate holds in the plane, the transverse coefficient e₃₁,f, which is the charge on its faces for a stretch in the plane, is up to 3.77 C/m² in size, with the film's normal along (x, y, z) = (0.00, 0.88, 0.47). With that normal, e₃₁,f is −3.77 C/m² for a stretch along (x, y, z) = (0.00, −0.47, 0.88), against −1.47 for one across that. Of the −3.77, +0.18 comes from the electrons with the atoms held, and −3.95 from the atoms' shifts, which follow the vibration at 170 cm⁻¹ (64% Ti and 30% O, by kinetic energy). The harvesting figure e₃₁,f²/ε is up to 27.3 GPa, with the normal along (x, y, z) = (0.00, 0.86, 0.50), where e₃₁,f is 3.74 C/m² in size and the film's relative permittivity is 58.1.", "In size, the largest longitudinal d is 24.6 pC/N, along (x, y, z) = (0.00, 0.79, 0.62). The largest voltage coefficient g of a plate with electrodes on its faces, which is d over the free crystal's permittivity, both along its normal, is 46.5 mV m/N, along (x, y, z) = (0.00, 0.71, 0.71). The largest shear coefficient of any cut is 55.6 pC/N in size, with the field along b, and the shear in a plane that contains the field. The hydrostatic coefficient, which is the polarisation that an equal pressure on all sides gives, is 7.9 pC/N in size. For a field along the polar axis, in whichever sense gives the larger result, the least of the three principal strain coefficients is −3.7 pC/N."]}, "run_times": {"this_property": ["r²SCAN DFPT Γ-point phonons, permittivity and Born charges with their ground state (24 atoms, 36 k-points, further k-points of its own for the field's response): 60 s on 16 vCPUs (AMD EPYC).", "r²SCAN DFPT Γ-point phonons with their ground state (24 atoms, 189 k-points): 2.1 min on 16 vCPUs (AMD EPYC).", "r²SCAN single point with Berry-phase polarisation (24 atoms, 5×5×5 k-mesh): 27 s on 4 vCPUs (AMD EPYC).", "r²SCAN single point with Berry-phase polarisation, 6 runs (24 atoms, 5×5×5 k-mesh): 10 to 14 s each on 16 vCPUs (AMD EPYC), summing to 74 s.", "Together these used 71 vCPU-minutes."]}}